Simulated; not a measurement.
{"formula": "Zr2PdGa2", "space_group": "P4/mbm", "property": "orbital make-up of the electronic states", "method": {"name": "r²SCAN, with Löwdin's projections of the states", "program": "our DFT code", "known_error": "In our tests on 61 crystals, our DFT code and VASP agreed within 0.05 eV on a centre and 1 point on a share nine times in ten, but another choice of orbitals often changes a share by 10 to 60% of itself, and typically moves a centre by 0.1 eV, or by 0.3 for an early metal's d and 0.7 for a metal's p."}, "notes": ["Our DFT code projects the states on free atoms' orbitals, made orthogonal by Löwdin's method, and our own script averages over energy, so counts and shares are approximate.", "A shell's centre is the mean energy of the middle 80% of its filled states, over all its element's atoms, and its marks are the means around their 10% and 90% points. Its count includes its share of the bonds, so a formally empty shell has one too.", "Energies are from the Fermi level, and states are counted down to −12 eV, or −17 for Zr 4d, Ga 4s and Ga 4p. A shell may have gaps between its marks, so its centre is a mean and needn't be a level. Weight in a distant band can pull a mark far out, and the centre too.", "Densities of states are of both spins, and are converged to about 5%, except beside narrow peaks and in dips. Those at the Fermi level are averaged over about 0.1 eV, so beside a steep edge they take in its tail.", "The rest of the states lies in shells that aren't named, such as most elements' outer s, or in no orbital, as between the atoms. Most metals' empty p shells aren't projected on, so their neighbours' counts and shares take in part of that weight."], "structure": {"cell": {"a": 6.565, "c": 4.174}, "sites": [["Zr", "4g", 0.1703, 0.6703, 0], ["Pd", "2b", 0, 0, 0.5], ["Ga", "4h", 0.3637, 0.8637, 0.5]], "relaxed_in": "r²SCAN", "starting_structure": "a calculated one from the Alexandria database"}, "values": {"filled_shells": {"Zr 4d": {"electrons_per_atom": 3.0, "centre_eV": -1.9, "lower_mark_eV": -5.5, "upper_mark_eV": -0.4}, "Pd 4d": {"electrons_per_atom": 9.1, "centre_eV": -3.43, "lower_mark_eV": -4.6, "upper_mark_eV": -2.1}, "Ga 4s": {"electrons_per_atom": 1.1, "centre_eV": -6.89, "lower_mark_eV": -8.8, "upper_mark_eV": -2.7}, "Ga 4p": {"electrons_per_atom": 2.4, "centre_eV": -2.71, "lower_mark_eV": -6.1, "upper_mark_eV": -0.8}}, "states_at_the_fermi_level_per_eV_per_atom": 0.42, "mean_states_per_eV_per_atom_in_ranges_from_the_fermi_level": {"−1.5 to 0 eV": 0.68, "−0.3 to 0 eV": 0.52, "0 to 0.3 eV": 0.47, "0 to 1.5 eV": 0.53}, "shares_at_the_fermi_level_percent": {"Zr 4d": 66, "Ga 4p": 15, "Pd 4d": 8, "Ga 4s": 2, "the rest": 9}, "states_at_the_fermi_level_per_eV_per_atom_of_its_element": {"Zr 4d": 0.7, "Pd 4d": 0.17, "Ga 4s": 0.019, "Ga 4p": 0.16}}, "ground_state": {"method": "r²SCAN", "program": "our DFT code", "energy_above_hull_meV_per_atom": 12, "magnetic_order": "none"}, "notes_on_the_results": {"notes": ["Within 1.5 eV of the Fermi level the density of states, per eV and atom and averaged over about 0.1 eV, is highest (1.05) at −1.35 eV. Within 1.5 eV of the Fermi level it is lowest (0.30) at +0.50 eV."]}, "run_times": {"this_property": ["Our DFT code, r²SCAN single point with density of states (10 atoms, 324 k-points, 1,600-point k-mesh for the density of states): 19 s on 16 vCPUs (AMD EPYC)."]}}